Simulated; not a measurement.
{"formula": "NiPd", "space_group": "R-3m", "property": "plasma frequency and Fermi velocity", "method": {"name": "r²SCAN", "program": "The DFT code and BoltzTraP2 26.3.1", "known_error": "In our tests on 28 metals, its plasma frequencies missed the measured ones by 13% in the median and were mostly too high, most of all in the magnets Fe and FeSn, at 1.7 and 2.6 times the measured."}, "notes": ["BoltzTraP2 interpolated the bands from 826 irreducible k-points. The sums over the Fermi surface are at 300 K, without spin–orbit coupling. The plasma frequency is Drude's, unscreened. All electrons are taken to have one mean free path λ, which isn't calculated. Correlations that make electrons heavier are left out.", "These are the figures of the magnetic order that is given, and can change much with that order.", "The remaining notes are on the crystal's structure and ground state.", "r²SCAN can give a metal moments that are too large, or that the real one lacks, and can choose the wrong order."], "values": {"plasma_frequency_eV": 6.32, "rms_fermi_velocity_1e5_m_per_s": 6.46, "resistivity_times_mean_free_path_1e-16_ohm_m2": 9.52, "lowest_plasma_frequency_eV": 5.38, "highest_plasma_frequency_eV": 6.74, "resistivity_times_mean_free_path_along_best_axis_1e-16_ohm_m2": 8.36, "resistivity_times_mean_free_path_along_worst_axis_1e-16_ohm_m2": 13.1, "spin_polarisation_of_current_percent": 26}, "structure": {"cell": {"a": 2.68, "c": 12.673}, "sites": [["Ni", "3a", 0, 0, 0], ["Pd", "3b", 0, 0, 0.5]], "relaxed_in": "r²SCAN", "starting_structure": "a calculated one from the Materials Project"}, "ground_state": {"method": "r²SCAN", "program": "dft", "energy_above_hull_meV_per_atom": 49, "magnetic_order": "ferromagnetic"}, "notes_on_the_results": {"notes": ["The plasma frequency is 6.74 eV in the ab plane and 5.38 along c, with a root mean square of 6.32.", "The resistivity times λ is 8.36 × 10⁻¹⁶ Ω m² in the ab plane and 13.1 along c, with a harmonic mean of 9.52.", "The mean plasma frequency is 5.02 eV for the majority spin and 3.83 eV for the minority spin, which add in squares. In these sums the two spins have 0.14 and 0.35 states per eV and atom, with root-mean-square velocities of 9.69 and 4.63 × 10⁵ m/s. With one relaxation time, the current's spin polarisation is 26%, in favour of the majority spin."]}, "run_times": {"this_property": ["r²SCAN single point with band energies, 3 runs (2 atoms, 8,788 k-points, spin-polarised): from 34 s (bands at 290 k-points) to 37 s (bands at 320 k-points) on 4 vCPUs (AMD EPYC), summing to 1.8 min.", "BoltzTraP2, band interpolation and Boltzmann transport, 2 runs (2 atoms, 9 bands): 15 s (290 irreducible k-points) and 17 s (826 irreducible k-points) on 4 vCPUs (AMD EPYC).", "Together these used 9.3 vCPU-minutes."]}}